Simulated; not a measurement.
{"series": "Zn in place of Rh at the grain boundaries of RhAl (CsCl type)", "what_changes": "the boundary", "about": "These values are gathered from the members' own records, and the series may have further members that aren't given here. A pair of members is compared in the methods that have both. The methods disagree on it if two put it in opposite orders, each by more than any stated margin, and it's otherwise too close to tell if one is within that margin. Signs are counted likewise. A percentage is null where the mean size is within the margin. Agreement between methods doesn't show that they're right.", "quantities": [{"quantity": "segregation energy, in eV: the guest's lowest form at the boundary less its lowest in the bulk, so negative where it's bound", "methods_and_checks": ["r²SCAN relaxations, from a learned potential's search, with the other methods as single points on those structures, scaled to their own lattices. They're at 0 K, with one guest in a small periodic cell. A guest is kept to its named sort of site, in the bulk too, though it may prefer another. In our tests on 6 cases in conducting compounds, twice the area moved the lowest segregation energy by 0.03 eV on average (3% of the mean size, and at most 0.05 eV), and the change in the work of separation by 0.02 eV on average (2% of the mean size, and at most 0.03 eV). Harder searches on other potentials found a form over 0.05 eV lower, in the bulk or at the boundary, in 1 of 20 random cases, and on the faces in 1 of 20. The wider cells were of NiAl, RuAl and TiN, the searches were in those, ZrN and TaN, and neither had a silicide or an antisite. Too few measurements could be compared to pass or fail our segregation energies in conducting compounds. Against the only one, a loosely measured free energy in NiAl, r²SCAN bound the guest too strongly, by 438% of the measured size."], "members": [{"member": "Σ3 (112)[1-10] symmetric tilt boundary", "r²SCAN": -1.09, "PBEsol": -1.03, "RPBE": -1.0}, {"member": "Σ5 (310)[001] symmetric tilt boundary", "r²SCAN": -1.63, "PBEsol": -1.58, "RPBE": -1.51}, {"member": "Σ3 (111)[1-10] symmetric tilt boundary", "r²SCAN": -1.32, "PBEsol": -1.33, "RPBE": -1.22}], "agreement": {"margin": 0.05, "all methods": {"on_each_member's_sign": {"agree": 3, "disagree": 0}, "on_each_pair's_order": {"agree": 3, "disagree": 0}}, "PBEsol against r²SCAN": {"on_each_member's_sign": {"agree": 3, "disagree": 0}, "on_each_pair's_order": {"agree": 3, "disagree": 0}, "mean_difference": 0.0333, "mean_absolute_difference_as_percent_of_the_mean_size": 3.0, "mean_absolute_difference_in_changes_between_members_as_percent_of_their_mean_size": 13.0}, "RPBE against r²SCAN": {"on_each_member's_sign": {"agree": 3, "disagree": 0}, "on_each_pair's_order": {"agree": 3, "disagree": 0}, "mean_difference": 0.103, "mean_absolute_difference_as_percent_of_the_mean_size": 7.7, "mean_absolute_difference_in_changes_between_members_as_percent_of_their_mean_size": 5.6}}}, {"quantity": "change in the ideal work of separation, in eV for each guest, when the boundary is parted into two free faces, with the guest in its lowest form on or just under either face", "methods_and_checks": ["r²SCAN relaxations, from a learned potential's search, with the other methods as single points on those structures, scaled to their own lattices. They're at 0 K, with one guest in a small periodic cell. A guest is kept to its named sort of site, in the bulk too, though it may prefer another. In our tests on 6 cases in conducting compounds, twice the area moved the lowest segregation energy by 0.03 eV on average (3% of the mean size, and at most 0.05 eV), and the change in the work of separation by 0.02 eV on average (2% of the mean size, and at most 0.03 eV). Harder searches on other potentials found a form over 0.05 eV lower, in the bulk or at the boundary, in 1 of 20 random cases, and on the faces in 1 of 20. The wider cells were of NiAl, RuAl and TiN, the searches were in those, ZrN and TaN, and neither had a silicide or an antisite. Too few measurements could be compared to pass or fail our changes to cohesion in conducting compounds. r²SCAN had the right sign for 0 of 2 guests that mechanical tests find to strengthen NiAl's boundaries, or for 2 of 2 with the guest left where the cut finds it. No other compound was checked."], "members": [{"member": "Σ3 (112)[1-10] symmetric tilt boundary", "r²SCAN": -1.23, "PBEsol": -1.31, "RPBE": -1.13}, {"member": "Σ5 (310)[001] symmetric tilt boundary", "r²SCAN": -1.6, "PBEsol": -1.7, "RPBE": -1.39}, {"member": "Σ3 (111)[1-10] symmetric tilt boundary", "note": "So its faces are metastable, and the value of a guest that disturbs them is unsure by up to about 0.3 eV. ", "r²SCAN": -1.7, "PBEsol": -1.76, "RPBE": -1.61}], "agreement": {"margin": 0.05, "all methods": {"on_each_member's_sign": {"agree": 3, "disagree": 0}, "on_each_pair's_order": {"agree": 3, "disagree": 0}}, "PBEsol against r²SCAN": {"on_each_member's_sign": {"agree": 3, "disagree": 0}, "on_each_pair's_order": {"agree": 3, "disagree": 0}, "mean_difference": -0.08, "mean_absolute_difference_as_percent_of_the_mean_size": 5.3, "mean_absolute_difference_in_changes_between_members_as_percent_of_their_mean_size": 8.5}, "RPBE against r²SCAN": {"on_each_member's_sign": {"agree": 3, "disagree": 0}, "on_each_pair's_order": {"agree": 3, "disagree": 0}, "mean_difference": 0.133, "mean_absolute_difference_as_percent_of_the_mean_size": 8.8, "mean_absolute_difference_in_changes_between_members_as_percent_of_their_mean_size": 25.5}}}]}